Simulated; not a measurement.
{"formula": "Na3CeU2Se6", "space_group": "C2/m", "property": "Bader charges", "method": {"name": "r²SCAN+rVV10, with Bader's analysis of the density", "program": "our DFT code", "known_error": "In our tests on over 100 crystals, our DFT code's and VASP's mean charges of an element differed by 0.01 e in the median, and by about 0.3 e at most, in perchlorates, where our DFT code's match a calculation with all the electrons."}, "notes": ["A Bader charge is not an oxidation state: in a salt it's usually smaller, and in an alloy it also counts how the atoms share the space.", "Our own script averages the atoms' charges, and gives any maximum of the density on a bond between two like atoms of a non-metal or metalloid to those atoms.", "The values leave out spin–orbit coupling.", "The remaining notes are on the crystal's structure and ground state.", "r²SCAN leaves the 4f electron of trivalent Ce at the Fermi level, which can make an insulator a metal. A partly filled 4f shell has several states in r²SCAN, and a calculation can end in one that is up to 0.1 eV per atom above the lowest.", "A partly filled 5f shell has several states in r²SCAN, and a calculation can end in one that is up to 0.1 eV per atom above the lowest, with another gap and another ranking of the magnetic orders.", "The ground state's moments on uranium are the spins alone, without the orbital moments that spin–orbit coupling brings. The real moments on uranium, and their order, may be quite different, or they may vanish.", "r²SCAN puts the filled 5f levels of uranium too high and the empty ones too low, so the real gap may be much wider than r²SCAN's.", "The ground state's two gaps alone don't show whether spin–orbit coupling has inverted the bands.", "With spin–orbit coupling a gap in r²SCAN+rVV10 is usually too narrow, unless the bands are inverted, so it needn't be nearer the real one than the gap without.", "r²SCAN+rVV10 can choose the wrong magnetic order, or give one to a crystal that really has none."], "caution": "Some of these results are doubtful; see the notes after them.", "structure": {"cell": {"a": 7.368, "b": 12.763, "c": 7.298, "beta": 109.67}, "sites": [["Na", "2a", 0, 0, 0], ["Na", "4g", 0, 0.334, 0], ["Ce", "2d", 0, 0.5, 0.5], ["U", "4h", 0, 0.167, 0.5], ["Se", "4i", 0.2434, 0, 0.7404], ["Se", "8j", 0.2484, 0.3317, 0.7403]], "relaxed_in": "r²SCAN+rVV10", "starting_structure": "a calculated one from the Alexandria database"}, "values": {"mean_charges_e": null}, "ground_state": {"method": "r²SCAN+rVV10", "program": "our DFT code", "energy_above_hull_meV_per_atom": 0, "magnetic_order": "ferromagnetic", "kind_of_order_is_decided_in_this_method": false}, "notes_on_the_results": {"notes": ["A run for this analysis departs from the ground state's: a moment differs by 2.04 μB. So one of the two isn't converged, or they are in different states. For that reason its figures, which follow, don't count as the crystal's values.", "Bader charges, in e, as each element's mean: Na +0.86, Ce +1.77, U +1.83 and Se −1.34.", "The atoms' regions have mean volumes, in Å³, of: Na 9.7, Ce 21.3, U 22.6 and Se 38.0.", "The remaining notes are on the crystal's structure and ground state.", "The magnetic order is undecided, since an order that lay near or below parallel spins in rougher runs has no final run on this structure."]}, "run_times": {"this_property": ["Our DFT code, r²SCAN+rVV10 single point with Bader charges, with its SCF unconverged (24 atoms, 144 k-points, spin-polarised): 32 min on 16 vCPUs (Intel Xeon).", "Our DFT code, r²SCAN+rVV10 single point with Bader charges (24 atoms, 144 k-points, spin-polarised): 64 min on 32 vCPUs (Intel Xeon).", "Together these used 43 vCPU-hours."]}}